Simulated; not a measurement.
{"property": "capture of carriers at a defect's level", "host": "anatase TiO₂", "formula": "TiO2", "space_group": "I4_1/amd", "defect": "N on a site of O", "symbol": "N_O", "level": "(0/-1)", "series": ["Capture at the levels of N_O in anatase TiO₂", "Capture at the (0/-1) level of N_O in anatase TiO₂, alone and with a neighbouring defect", "Capture at the (0/-1) level of defects on a site of O in anatase TiO₂", "Capture at the (0/-1) level of N on an anion's site, in several hosts"], "method": "Every value is calculated by DFT, and not measured, in our plane-wave PAW DFT code. Each is under its method's name: the screened hybrid HSE06; DD-r²SCAN, which is r²SCAN with a share of 1/ε∞ = 0.166 of unscreened exact exchange; the middle-range hybrid HISS; or plain r²SCAN, whose gap is too narrow. The cell has 162 sites, on r²SCAN's lattice, with one mean-value k-point and smooth cutoffs centred on 510 eV (HSE06 and HISS) and 540 eV (DD-r²SCAN and r²SCAN). Each charge's start came from a search of many sites, shapes and spins in r²SCAN and HSE06, on an earlier build. HSE06 relaxed those starts. To find two states that a downhill path joins, one charge's structure is then given the other charge and relaxed. Each method relaxed both states at those spins, and followed each along the line through the minima, with closed shells kept unpolarised. Lower electronic states were searched for at both minima's structures, and not at the other points. The points take a looser SCF tolerance than the default, which moved a test's energy by under 0.2 meV. Where the carrier leaves its orbital on the defect, the difference of the two curves is extended as a straight line. Levels have Kumagai and Oba's correction (Phys. Rev. B 89, 195205), and count from that method's own band edges. The ions beyond the cell are added, as a second vibration that a point charge displaces, to the relaxation energies, Huang–Rhys factors, light, barriers and cross-sections. Cross-sections follow Alkauskas, Yan and Van de Walle (Phys. Rev. B 90, 075202), on each method's anharmonic curves. All take HSE06's electron–phonon coupling with the bands within 26 meV of the edge, uncorrected for the cell's charge, and a point charge's Sommerfeld factor at HSE06's harmonic mean mass. That analysis is by our own code. There is no spin–orbit coupling, dispersion term, vibrational entropy or narrowing of the gap by vibrations.", "lab_check": {"result": "This kind missed most of the marks that were set before it was compared with measurements. Only its levels passed. The figures are HSE06's, mostly for Si, Ge and GaN, and no gate oxide or silicon nitride was checked.", "levels": "Passed in HSE06 and DD-r²SCAN, and missed in the other two. 55 of 57 were found, and missed by 0.13 eV on average (10% of the gap), and by up to 0.67. DD-r²SCAN's missed by 0.13, HISS's by 0.18 and r²SCAN's by 0.28. Differences within a host missed by 0.14 eV, which is 90% of their mean size, though those over 0.2 eV had the right sign in 93% of pairs. The only three in oxides (Ga₂O₃ and ZnO) were all about 0.4 eV too shallow (34 to 71% of their depth). HSE06's gaps of GaN and AlN are 8% too narrow, and the other hybrids' 5 to 16% too wide. Oxides' gaps may be further off.", "relaxation_energies": "Missed. 20 were too large by 0.17 eV on average (53% of the measured mean), as an offset and not a factor, and the other hybrids' were larger still. In GaN about 0.07 eV of that comes from how the measured ones are defined. Changes within a host were good to 28%, and those over 0.1 eV had the right sign in 96% of pairs. Ten phonon energies were 37% too low, largely as they leave out the ions beyond the cell.", "light": "Missed. All 16 energies were too low, by 0.45 eV on average (17%; DD-r²SCAN's missed by 12% and HISS's by 11%) and by up to 1.3 in ZnO, though changes over 0.2 eV within a host all had the right sign. Ten widths in GaN were within 11% on average, but their order was unreliable.", "cross_sections": "Missed badly. 30 of 44 got a value. The 16 that release under three times their relaxation energy were off by a median factor of 10, and by up to 10⁵. The other 14 were off by a median factor of about 6,000, and by up to 10¹⁰ or more, nearly all too low, as were all 7 at attractive centres.", "barriers": "Missed. The cross-sections' own had a value for only 11, which missed by 0.02 eV on average, or as much as their size. Of the 16 classical barriers on the curves, 8 were under 0.1 eV, and the rest were 0.12 to 2.3 eV. So a high barrier or a small cross-section here doesn't show that the real capture is slow."}, "known_error": "A random sample, of 69 levels of 25 defects, was repeated in HSE06 in a cell about twice as large, at one k-point. In gaps over 2 eV the levels moved by 0.3% of the gap on average, the relaxation energies by 1.5% of their mean and the barriers by 5% of theirs. In narrower gaps those were 1.3%, 7% and 27%, the last mostly in a few cases. Cross-sections typically moved under twofold, but at worst by over 10⁵ (in Ge). By the later, fuller set of those repeats, about one in nine distances between the minima, and one in seven Huang–Rhys factors, moved by 10% or more. Searching 26 crossings in all coordinates changed their barriers by about 20% of their mean, and lowered 5 by over 0.1 eV. In a small cell, VASP's HSE06 repeated 172 sums of the two relaxation energies to 0.3% of their mean in the wider gaps, and to 0.5% in the narrower. In one more it ended in another electronic state, and was 55% higher. A barrier that rests on an extended curve is rough. Searching 61 defects again, with three times the random moves, found a lower state at 7 of their 183 stable charges (4%).", "definitions": "Q is the mass-weighted distance along the straight line from the higher charge's minimum (x = 0) to the lower's (x = 1). A charge's relaxation energy is its energy at the other's structure above its own minimum. Its phonon energy is from the cell's curvature along Q about that minimum, and its Huang–Rhys factor counts the phonons in its relaxation. A barrier on the curves is the least classical energy at which the two states meet, with the carrier at its band's edge. Tunnelling or a crossing off the line can make a real activation energy far lower, and a repulsive centre's field adds to it. Marcus's is (released − λ)²/4λ, for the mean relaxation energy λ, where the two are within twofold. A capture is inverted if it releases more than the final charge's relaxation energy. Light's energies are vertical ones, between the level and that band's edge. They're given where they lie in the gap and both charges keep the carrier on the defect, and don't show that it glows. A width is at half height, for a Gaussian. It takes one vibration along the line for all those in the cell, and so is narrower than they would give wherever soft and stiff ones both take part. A cross-section is for direct capture by many phonons alone, into one final structure, and is the coefficient over √(3kT/m), with the density-of-states mass. It leaves out capture through excited or hydrogen-like states, other vibrations, Auger capture and light, so a real one can be far larger. The carrier is taken to be in its band, though many oxides trap holes by themselves. A host's atom between the sites, with an empty site beside it, has sometimes just swung aside by about 1 Å, with its bonds whole. A small v is a vacancy.", "notes_with_values_in_HSE06_unless_they_name_another_method": ["In this host HSE06 traps a hole with no defect, about 0.51 eV from its band's edge. So a defect binds one only by as much as its level is deeper than that."], "band_gap_eV": {"HSE06": 3.68, "DD-r²SCAN": 3.97, "HISS": 4.47, "r²SCAN": 2.52}, "level_above_valence_band_eV": {"HSE06": 1.71, "DD-r²SCAN": 1.92, "HISS": 2.38, "r²SCAN": 0.99}, "distance_between_the_minima_u½Å": {"HSE06": 1.66, "DD-r²SCAN": 1.67, "HISS": 1.71, "r²SCAN": 1.61}, "longest_move_of_an_atom_Å": {"HSE06": 0.12, "DD-r²SCAN": 0.12, "HISS": 0.13, "r²SCAN": 0.11}, "part_of_each_relaxation_energy_from_ions_beyond_the_cell_eV": 0.24, "states": [{"charge": 0, "net_spin_μB": 1, "structure_in_HSE06": "One N lies on a 3-fold site of O, with 3 Ti at 1.98 to 2.07 Å and 2 O at 2.52 Å.", "relaxation_energy_eV": {"HSE06": 1.13, "DD-r²SCAN": 1.14, "HISS": 1.3, "r²SCAN": 0.93}, "phonon_energy_meV": {"HSE06": 51, "DD-r²SCAN": 51, "HISS": 54, "r²SCAN": 47}, "Huang_Rhys_factor": {"HSE06": 20.0, "DD-r²SCAN": 20.0, "HISS": 22.0, "r²SCAN": 17.0}}, {"charge": -1, "net_spin_μB": 0, "structure_in_HSE06": "One N lies on a 3-fold site of O, with 3 Ti at 1.88 to 1.90 Å.", "relaxation_energy_eV": {"HSE06": 1.18, "DD-r²SCAN": 1.19, "HISS": 1.31, "r²SCAN": 1.03}, "phonon_energy_meV": {"HSE06": 56, "DD-r²SCAN": 56, "HISS": 59, "r²SCAN": 53}, "Huang_Rhys_factor": {"HSE06": 19.0, "DD-r²SCAN": 19.0, "HISS": 21.0, "r²SCAN": 17.0}}], "electron_capture": {"reaction": "N_O(0) + e⁻ → N_O(-1)", "centre": "neutral", "energy_released_eV": {"HSE06": 1.97, "DD-r²SCAN": 2.05, "HISS": 2.09, "r²SCAN": 1.53}, "barrier_on_the_curves_eV": {"r²SCAN": 0.06}, "Marcus's_barrier_eV": {"HSE06": 0.14, "DD-r²SCAN": 0.17, "HISS": 0.12, "r²SCAN": 0.08}, "emitted_light_eV": {"HSE06": 0.79, "DD-r²SCAN": 0.87, "HISS": 0.77, "r²SCAN": 0.5}, "its_width_at_0_K_eV": {"HSE06": 0.63, "DD-r²SCAN": 0.63}, "absorbed_light_that_frees_the_carrier_eV": {"HSE06": 3.09, "DD-r²SCAN": 3.2, "HISS": 3.39, "r²SCAN": 2.46}, "doubts_on_the_cross_section": "The coupling along the line is very weak, as it is where symmetry forbids it, so other vibrations, or a band just past the edge, may carry the capture. With the coupling at N_O(0) instead, HSE06 gives 2.9e-20 cm².", "direct_multiphonon_cross_section_at_300_K_cm²": {"HSE06": 3e-19, "DD-r²SCAN": 1.7e-19, "HISS": 4.3e-19, "r²SCAN": 1.4e-18}, "its_range_among_the_hybrids_in_decades": 0.4, "in_HSE06": {"coupling_eV_per_u½Å": 0.001, "coupling_taken_at": "N_O(-1)", "Sommerfeld_factor_at_300_K": 1.0, "coefficient_at_300_K_cm³_per_s": 3.8e-12, "cross_section_cm²": {"150 K": 2.7e-19, "450 K": 4e-19}, "its_activation_energy_near_300_K_eV": 0.01}}, "hole_capture": {"reaction": "N_O(-1) + h⁺ → N_O(0)", "centre": "attractive", "energy_released_eV": {"HSE06": 1.71, "DD-r²SCAN": 1.92, "HISS": 2.38, "r²SCAN": 0.99}, "barrier_rests_on_an_extended_curve_in": "HISS and r²SCAN", "barrier_on_the_curves_eV": {"HSE06": 0.09, "r²SCAN": 0.0}, "Marcus's_barrier_eV": {"HSE06": 0.07, "DD-r²SCAN": 0.12, "HISS": 0.22, "r²SCAN": 0.0}, "emitted_light_eV": {"HSE06": 0.58, "DD-r²SCAN": 0.77, "HISS": 1.08, "r²SCAN": 0.07}, "its_width_at_0_K_eV": {"DD-r²SCAN": 0.61, "HISS": 0.68}, "absorbed_light_that_frees_the_carrier_eV": {"HSE06": 2.88, "DD-r²SCAN": 3.1, "HISS": 3.69, "r²SCAN": 2.02}, "doubts_on_the_cross_section": "An attractive centre often captures much faster through its hydrogen-like states.", "direct_multiphonon_cross_section_at_300_K_cm²": {"HSE06": 3.4e-15, "DD-r²SCAN": 9.4e-16, "HISS": 1.7e-16, "r²SCAN": 2.1e-14}, "its_range_among_the_hybrids_in_decades": 1.3, "in_HSE06": {"coupling_eV_per_u½Å": 0.025, "coupling_taken_at": "N_O(0)", "Sommerfeld_factor_at_300_K": 4.2, "coefficient_at_300_K_cm³_per_s": 3.3e-08, "cross_section_cm²": {"150 K": 5.5e-15, "450 K": 3e-15}, "its_activation_energy_near_300_K_eV": -0.01}}, "agreement_between_methods": {"the_level_lies": {"in the gap's lower half": "HSE06, DD-r²SCAN and r²SCAN", "in the gap's upper half": "HISS"}, "the_lower_barrier_on_the_curves_is": {"neither, within 0.05 eV or both too high": "HSE06 and DD-r²SCAN", "the electron's": "HISS", "the hole's": "r²SCAN"}, "the_electron's_capture_is": {"inverted": "HSE06, DD-r²SCAN, HISS and r²SCAN"}, "the_hole's_capture_is": {"inverted": "HSE06, DD-r²SCAN, HISS and r²SCAN"}, "range_of_λ_among_the_hybrids_as_percent_of_its_mean": 13}, "atoms_in_HSE06": {"orbital_that_takes_the_carrier": "By Löwdin's projections at x = 0.5 and one k-point, which can make like atoms differ, it has 57% on N1 (mostly p) and 8% on Ti3 (mostly d), and 1% on the half of the atoms that is furthest from the defect.", "bonds_and_near_distances_that_change_most_Å_from_0_to_-1": ["Ti3–N1 2.068 → 1.896", "Ti3–O3 2.006 → 2.128", "Ti1–N1 1.978 → 1.875", "Ti2–N1 1.978 → 1.877", "Ti1–O2 1.933 → 2.034", "O1–Ti2 1.932 → 2.032"], "columns": "atom | place at x = 0, in Å from the defect's middle | move to x = 1, in Å | moments at x = 0 and 1, in μB | Bader charges likewise", "nearest_atoms": ["N1 | 0.00 0.00 0.00 | 0.00 0.00 -0.08 | 0.73 0.00 | -1.10 -1.40", "Ti1 | 1.95 0.00 0.35 | -0.11 0.00 -0.04 | 0.01 0.00 | 2.41 2.38", "Ti2 | -1.95 0.00 0.35 | 0.11 0.00 -0.04 | 0.01 0.00 | 2.41 2.38", "Ti3 | 0.00 0.00 -2.07 | 0.00 0.00 0.09 | 0.04 0.00 | 2.42 2.37", "O1 | -3.82 0.00 -0.11 | 0.00 0.00 0.00 | 0.00 0.00 | -1.23 -1.23", "O2 | 3.82 0.00 -0.11 | 0.00 0.00 -0.01 | 0.00 0.00 | -1.23 -1.23", "O3 | 0.00 0.00 -4.07 | 0.00 0.00 -0.03 | 0.00 0.00 | -1.23 -1.22"]}, "curves_in_HSE06": {"columns": "x | Q in u½Å | the cell's energy in eV above its own minimum, of N_O(0) | of N_O(-1). Brackets mark a point that the curve leaves out, as one charge's electrons are changing their state there or before it, and a dash one that wasn't obtained.", "points": ["-1.80 | -3.00 | 2.598 | (5.586)", "-1.31 | -2.18 | 1.396 | (4.238)", "-0.85 | -1.41 | 0.594 | 2.909", "-0.40 | -0.67 | 0.135 | 1.759", "0.00 | 0.00 | 0.000 | 0.935", "0.25 | 0.42 | 0.054 | 0.541", "0.50 | 0.83 | 0.217 | 0.247", "0.75 | 1.25 | 0.493 | 0.064", "1.00 | 1.66 | 0.882 | 0.000", "1.37 | 2.28 | 1.646 | 0.153", "1.73 | 2.88 | (2.284) | 0.617", "2.08 | 3.47 | – | 1.420", "2.44 | 4.06 | – | 2.623"]}, "host_crystal": {"primitive_cell_Å": ["-3.7775 0.0000 0.0000", "0.0000 -3.7775 0.0000", "1.8888 1.8888 4.7904"], "supercell_matrix": [[2, -1, 2], [1, -2, -2], [4, 1, 1]], "nearest_image_Å": 12.8, "means_over_directions_in_r²SCAN": {"optical_permittivity": 6.02, "static_permittivity": 47.8, "mean_longitudinal_optical_phonon_meV": 100}, "masses_of_one_band_and_valley_in_HSE06": {"electron": {"density_of_states": 0.86, "harmonic_mean": 0.61}, "hole": {"density_of_states": 1.5, "harmonic_mean": 1.4}}}, "notes_on_the_results": {"notes_with_values_in_HSE06_unless_they_name_another_method": ["N_O(0) is never the lowest charge (a negative U), by at least 0.44 eV: +5 and -1 are equal at 2.15 eV from the valence band's edge."]}, "run_times": ["HSE06 relaxation and search for lower electronic states in our DFT code, 3 runs (162 atoms): 27 to 39 s each on one H100.", "HSE06 in our DFT code: both charges' relaxations, the points of both curves, and the searches for lower electronic states (162 atoms): 188 s on one H100.", "HSE06 relaxation of the perfect supercell, and band edges in the primitive cell, in our DFT code (162 atoms): 15 s on one H100.", "HSE06 electron–phonon couplings with the band edges in our DFT code (162 atoms): 179 s on one H100.", "DD-r²SCAN in our DFT code: both charges' relaxations, the points of both curves, and the searches for lower electronic states (162 atoms): 254 s on one H100.", "DD-r²SCAN relaxation of the perfect supercell, and band edges in the primitive cell, in our DFT code (162 atoms): 18 s on one H100.", "HISS in our DFT code: both charges' relaxations, the points of both curves, and the searches for lower electronic states (162 atoms): 300 s on one H100.", "HISS relaxation of the perfect supercell, and band edges in the primitive cell, in our DFT code (162 atoms): 43 s on one H100.", "r²SCAN in our DFT code: both charges' relaxations, the points of both curves, and the searches for lower electronic states (162 atoms): 972 s on 32 vCPUs (AMD EPYC 9755).", "r²SCAN relaxation of the perfect supercell, and band edges in the primitive cell, in our DFT code (162 atoms): 27 s on 32 vCPUs (AMD EPYC 9755)."]}